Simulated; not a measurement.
{"formula": "Sn2OF5", "space_group": "C2/m", "property": "shifts of the vibrations at Γ with pressure", "method": {"name": "harmonic modes at Γ, from force constants by perturbation theory in r²SCAN, in cells with 2% less and more volume, with the shape and atoms relaxed", "program": "The DFT code, with our own scripts for the modes and their slopes", "known_error": "In our tests on 14 insulators without moments, half of 62 measured slopes, all under 10 cm⁻¹ per GPa, were met within 0.4, and nine in ten within 1.1."}, "notes": ["A Grüneisen parameter is −d ln ν/d ln V, and a slope is that times the frequency over the bulk modulus, both at zero pressure and 0 K.", "Under 50 cm⁻¹ neither a Grüneisen parameter nor a slope counts as a value, since a small error in the forces can change them much.", "In our tests, two codes' Grüneisen parameters differed by up to 0.15 for lines above 170 cm⁻¹, and mostly by up to 0.4 for those from 90 to 150, and none under 90 was compared. For a line near 90 cm⁻¹ that pressure softens fast, they were −5.9 and −4.4.", "Polar modes are taken at their transverse frequencies.", "The cell's angles change too, so the axes' changes needn't add up to the volume's.", "The values leave out spin–orbit coupling.", "The remaining notes are on the crystal's structure and ground state.", "The gap of a halide in r²SCAN is typically 25 to 35% too narrow, by our tests."], "values": {"highest_mode_slope_cm-1_per_GPa": 9.4, "highest_mode_gruneisen_parameter": 0.7, "least_gruneisen_parameter_of_modes_from_50_cm-1": -1.4, "modes": [{"frequency_cm-1": 47, "symmetry": "Bg", "allowed_in": "Raman", "gruneisen_parameter": null, "slope_cm-1_per_GPa": null, "kinetic_energy_and_motion": "F 85%"}, {"frequency_cm-1": 63, "symmetry": "Bu", "allowed_in": "infrared", "gruneisen_parameter": 2.2, "slope_cm-1_per_GPa": 2.6, "kinetic_energy_and_motion": "Sn 67%, F 30%"}, {"frequency_cm-1": 82, "symmetry": "Au", "allowed_in": "infrared", "gruneisen_parameter": -1.4, "slope_cm-1_per_GPa": -2.1, "kinetic_energy_and_motion": "F 72%, Sn 28%"}, {"frequency_cm-1": 88, "symmetry": "Bu", "allowed_in": "infrared", "gruneisen_parameter": 0.5, "slope_cm-1_per_GPa": 0.7, "kinetic_energy_and_motion": "F 60%, Sn 38%"}, {"frequency_cm-1": 91, "symmetry": "Bg", "allowed_in": "Raman", "gruneisen_parameter": -0.9, "slope_cm-1_per_GPa": -1.6, "kinetic_energy_and_motion": "F 91%"}, {"frequency_cm-1": 96, "symmetry": "Au", "allowed_in": "infrared", "gruneisen_parameter": 3.8, "slope_cm-1_per_GPa": 6.6, "kinetic_energy_and_motion": "Sn 64%, F 35%"}, {"frequency_cm-1": 97, "symmetry": "Bu", "allowed_in": "infrared", "gruneisen_parameter": 2.1, "slope_cm-1_per_GPa": 3.7, "kinetic_energy_and_motion": "Sn 81%, F 16%"}, {"frequency_cm-1": 107, "symmetry": "Ag", "allowed_in": "Raman", "gruneisen_parameter": 1.5, "slope_cm-1_per_GPa": 3.0, "kinetic_energy_and_motion": "F 65%, Sn 35%"}, {"frequency_cm-1": 111, "symmetry": "Bg", "allowed_in": "Raman", "gruneisen_parameter": 0.8, "slope_cm-1_per_GPa": 1.7, "kinetic_energy_and_motion": "F 56%, Sn 36%"}, {"frequency_cm-1": 123, "symmetry": "Au", "allowed_in": "infrared", "gruneisen_parameter": 0.6, "slope_cm-1_per_GPa": 1.3, "kinetic_energy_and_motion": "F 88%"}, {"frequency_cm-1": 130, "symmetry": "Bu", "allowed_in": "infrared", "gruneisen_parameter": 1.1, "slope_cm-1_per_GPa": 2.6, "kinetic_energy_and_motion": "Sn 67%, F 33%"}, {"frequency_cm-1": 138, "symmetry": "Ag", "allowed_in": "Raman", "gruneisen_parameter": 0.2, "slope_cm-1_per_GPa": 0.6, "kinetic_energy_and_motion": "F 65%, Sn 35%"}, {"frequency_cm-1": 159, "symmetry": "Ag", "allowed_in": "Raman", "gruneisen_parameter": 1.1, "slope_cm-1_per_GPa": 3.2, "kinetic_energy_and_motion": "F 96%"}, {"frequency_cm-1": 163, "symmetry": "Bu", "allowed_in": "infrared", "gruneisen_parameter": 0.9, "slope_cm-1_per_GPa": 2.8, "kinetic_energy_and_motion": "F 66%, Sn 33%"}, {"frequency_cm-1": 165, "symmetry": "Bg", "allowed_in": "Raman", "gruneisen_parameter": -0.8, "slope_cm-1_per_GPa": -2.5, "kinetic_energy_and_motion": "F 87%"}, {"frequency_cm-1": 174, "symmetry": "Bu", "allowed_in": "infrared", "gruneisen_parameter": 0.34, "slope_cm-1_per_GPa": 1.1, "kinetic_energy_and_motion": "F 70%, Sn 30%"}, {"frequency_cm-1": 175, "symmetry": "Au", "allowed_in": "infrared", "gruneisen_parameter": 0.26, "slope_cm-1_per_GPa": 0.8, "kinetic_energy_and_motion": "F 89%"}, {"frequency_cm-1": 187, "symmetry": "Au", "allowed_in": "infrared", "gruneisen_parameter": -0.45, "slope_cm-1_per_GPa": -1.6, "kinetic_energy_and_motion": "F 87%"}, {"frequency_cm-1": 194, "symmetry": "Bg", "allowed_in": "Raman", "gruneisen_parameter": 0.57, "slope_cm-1_per_GPa": 2.0, "kinetic_energy_and_motion": "F 65%, O 21%"}, {"frequency_cm-1": 207, "symmetry": "Bu", "allowed_in": "infrared", "gruneisen_parameter": -0.17, "slope_cm-1_per_GPa": -0.6, "kinetic_energy_and_motion": "F 70%, Sn 30%"}, {"frequency_cm-1": 209, "symmetry": "Ag", "allowed_in": "Raman", "gruneisen_parameter": 0.58, "slope_cm-1_per_GPa": 2.2, "kinetic_energy_and_motion": "F 69%, Sn 31%"}, {"frequency_cm-1": 216, "symmetry": "Au", "allowed_in": "infrared", "gruneisen_parameter": 0.27, "slope_cm-1_per_GPa": 1.1, "kinetic_energy_and_motion": "F 85%"}, {"frequency_cm-1": 216, "symmetry": "Bg", "allowed_in": "Raman", "gruneisen_parameter": -0.14, "slope_cm-1_per_GPa": -0.6, "kinetic_energy_and_motion": "F 86%"}, {"frequency_cm-1": 239, "symmetry": "Ag", "allowed_in": "Raman", "gruneisen_parameter": 1.01, "slope_cm-1_per_GPa": 4.4, "kinetic_energy_and_motion": "F 80%, Sn 20%"}, {"frequency_cm-1": 253, "symmetry": "Ag", "allowed_in": "Raman", "gruneisen_parameter": 0.41, "slope_cm-1_per_GPa": 1.9, "kinetic_energy_and_motion": "F 67%, Sn 32%"}, {"frequency_cm-1": 258, "symmetry": "Bu", "allowed_in": "infrared", "gruneisen_parameter": 0.12, "slope_cm-1_per_GPa": 0.6, "kinetic_energy_and_motion": "F 71%, Sn 15%"}, {"frequency_cm-1": 277, "symmetry": "Au", "allowed_in": "infrared", "gruneisen_parameter": 0.39, "slope_cm-1_per_GPa": 2.0, "kinetic_energy_and_motion": "Sn 69%, F 31%"}, {"frequency_cm-1": 279, "symmetry": "Bu", "allowed_in": "infrared", "gruneisen_parameter": 0.47, "slope_cm-1_per_GPa": 2.4, "kinetic_energy_and_motion": "O 48%, Sn 28%, F 24%"}, {"frequency_cm-1": 305, "symmetry": "Bg", "allowed_in": "Raman", "gruneisen_parameter": 0.36, "slope_cm-1_per_GPa": 2.0, "kinetic_energy_and_motion": "O 60%, F 40%"}, {"frequency_cm-1": 312, "symmetry": "Ag", "allowed_in": "Raman", "gruneisen_parameter": 0.94, "slope_cm-1_per_GPa": 5.3, "kinetic_energy_and_motion": "F 85%, Sn 15%"}, {"frequency_cm-1": 326, "symmetry": "Bu", "allowed_in": "infrared", "gruneisen_parameter": 1.02, "slope_cm-1_per_GPa": 6.1, "kinetic_energy_and_motion": "F 69%, O 21%"}, {"frequency_cm-1": 445, "symmetry": "Ag", "allowed_in": "Raman", "gruneisen_parameter": 1.02, "slope_cm-1_per_GPa": 8.3, "kinetic_energy_and_motion": "F 96%; stretches Sn–F"}, {"frequency_cm-1": 458, "symmetry": "Bu", "allowed_in": "infrared", "gruneisen_parameter": 1.04, "slope_cm-1_per_GPa": 8.7, "kinetic_energy_and_motion": "F 75%, O 16%; stretches Sn–F"}, {"frequency_cm-1": 491, "symmetry": "Bg", "allowed_in": "Raman", "gruneisen_parameter": 0.5, "slope_cm-1_per_GPa": 4.5, "kinetic_energy_and_motion": "F 48%, O 47%; stretches Sn–F and Sn–O"}, {"frequency_cm-1": 498, "symmetry": "Au", "allowed_in": "infrared", "gruneisen_parameter": 0.51, "slope_cm-1_per_GPa": 4.6, "kinetic_energy_and_motion": "F 82%; stretches Sn–F"}, {"frequency_cm-1": 507, "symmetry": "Bu", "allowed_in": "infrared", "gruneisen_parameter": 1.11, "slope_cm-1_per_GPa": 10.3, "kinetic_energy_and_motion": "F 84%; stretches Sn–F"}, {"frequency_cm-1": 509, "symmetry": "Ag", "allowed_in": "Raman", "gruneisen_parameter": 0.48, "slope_cm-1_per_GPa": 4.5, "kinetic_energy_and_motion": "F 93%; stretches Sn–F"}, {"frequency_cm-1": 533, "symmetry": "Ag", "allowed_in": "Raman", "gruneisen_parameter": 0.72, "slope_cm-1_per_GPa": 7.1, "kinetic_energy_and_motion": "F 88%; stretches Sn–F"}, {"frequency_cm-1": 535, "symmetry": "Bu", "allowed_in": "infrared", "gruneisen_parameter": 0.42, "slope_cm-1_per_GPa": 4.1, "kinetic_energy_and_motion": "F 73%, Sn 16%; stretches Sn–F"}, {"frequency_cm-1": 559, "symmetry": "Bg", "allowed_in": "Raman", "gruneisen_parameter": 0.5, "slope_cm-1_per_GPa": 5.1, "kinetic_energy_and_motion": "O 49%, F 41%; stretches Sn–O and Sn–F"}, {"frequency_cm-1": 569, "symmetry": "Bu", "allowed_in": "infrared", "gruneisen_parameter": 0.09, "slope_cm-1_per_GPa": 0.9, "kinetic_energy_and_motion": "F 76%, Sn 24%; stretches Sn–F"}, {"frequency_cm-1": 600, "symmetry": "Ag", "allowed_in": "Raman", "gruneisen_parameter": 0.36, "slope_cm-1_per_GPa": 3.9, "kinetic_energy_and_motion": "F 89%; stretches Sn–F"}, {"frequency_cm-1": 602, "symmetry": "Bu", "allowed_in": "infrared", "gruneisen_parameter": 0.48, "slope_cm-1_per_GPa": 5.3, "kinetic_energy_and_motion": "O 69%, F 29%; stretches Sn–O"}, {"frequency_cm-1": 604, "symmetry": "Au", "allowed_in": "infrared", "gruneisen_parameter": 1.0, "slope_cm-1_per_GPa": 11.0, "kinetic_energy_and_motion": "O 89%; stretches Sn–O"}, {"frequency_cm-1": 735, "symmetry": "Ag", "allowed_in": "Raman", "gruneisen_parameter": 0.7, "slope_cm-1_per_GPa": 9.4, "kinetic_energy_and_motion": "O 93%; stretches Sn–O"}], "bulk_modulus_GPa": 55, "percent_change_of_axes_for_1_percent_of_volume": {"a": 0.35, "b": 0.18, "c": 0.54}}, "structure": {"cell": {"a": 9.185, "b": 6.685, "c": 8.33, "beta": 116.46}, "sites": [["Sn", "2a", 0, 0, 0], ["Sn", "2c", 0, 0, 0.5], ["Sn", "4i", 0.4718, 0, 0.1759], ["O", "4g", 0, 0.3053, 0], ["F", "4i", 0.1038, 0, 0.2609], ["F", "4i", 0.2225, 0, -0.0014], ["F", "4i", 0.2995, 0, 0.6473], ["F", "8j", 0.087, 0.2908, 0.7001]], "relaxed_in": "r²SCAN", "starting_structure": "a measured one from the Crystallography Open Database"}, "ground_state": {"method": "r²SCAN", "program": "dft", "energy_above_hull_meV_per_atom": 0, "magnetic_order": "none"}, "notes_on_the_results": {"notes": ["A separate calculation of its harmonic spectrum, by frozen waves, found no imaginary mode at its own wavevectors."]}, "run_times": {"this_property": ["r²SCAN relaxation in a fixed cell, 7 runs (16 atoms, 180 k-points): from 11 s (1 step) to 21 s (5 steps) on 16 vCPUs (AMD EPYC), summing to 1.9 min.", "r²SCAN DFPT Γ-point phonons with their ground state, 3 runs (16 atoms, 48 k-points): 24 to 28 s each on 16 vCPUs (AMD EPYC), summing to 78 s.", "Together these used 51 vCPU-minutes."]}}